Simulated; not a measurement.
{"formula": "CdGa2Te4", "space_group": "I-4", "property": "band gap under pressure", "method": {"name": "r²SCAN+rVV10, from cells of slightly less and more volume with the shape and atoms relaxed, at 0 K", "program": "dft", "known_error": "In our tests of r²SCAN on nine mostly stiff crystals without moments, the gap's dE/d ln V was on average 1.0 eV from the measured one and its dE/dP 7 meV per GPa, though a soft crystal's error per GPa can be many times that."}, "notes": ["The slopes leave out spin–orbit coupling, which can change them.", "The remaining notes are on the crystal's structure and ground state.", "The gap in r²SCAN+rVV10 is typically 20 to 30% too narrow, by our tests.", "With spin–orbit coupling a gap in r²SCAN+rVV10 is usually too narrow, so it needn't be nearer the real one than the gap without."], "structure": {"cell": {"a": 6.166, "c": 11.767}, "sites": [["Cd", "2a", 0, 0, 0], ["Ga", "2b", 0, 0, 0.5], ["Ga", "2c", 0, 0.5, 0.25], ["Te", "8g", 0.2238, 0.2481, 0.6386]], "relaxed_in": "r²SCAN+rVV10", "starting_structure": "a measured one from the Crystallography Open Database"}, "values": {"gap_slope_with_pressure_meV_per_GPa": null, "gap_slope_with_log_volume_eV": null, "least_direct_gap_slope_with_log_volume_eV": -2.72, "hydrostatic_bulk_modulus_GPa": 33.3}, "ground_state": {"method": "r²SCAN+rVV10", "program": "dft", "energy_above_hull_meV_per_atom": 0, "band_gap_eV": 1.6, "band_gap_with_spin_orbit_eV": 1.33, "magnetic_order": "none"}, "notes_on_the_results": {"notes": ["With 2% less and more volume (steps of 0.02 in ln V), and the shape and atoms relaxed, the pressure changes by +0.70 and −0.63 GPa, which is a bulk modulus of 33.3 GPa. Each 1% of volume changes a by 0.39% and c by 0.23%.", "The r²SCAN+rVV10 gap changes by −73 meV when squeezed and by −11 meV when stretched. Those make no single slope, as the bottom of the conduction bands moves to another k-point when stretched. The squeezed side alone gives a dE/d ln V of 3.65 eV and the stretched side −0.54, and neither counts as a result.", "The least direct gap changes by +54 meV when squeezed and by −55 meV when stretched, so its dE/d ln V is −2.72 eV and its dE/dP is 81.8 meV per GPa."]}, "run_times": {"this_property": ["r²SCAN+rVV10 relaxation in a fixed cell, 5 runs (7 atoms, 200 k-points): from 10 s (2 steps) to 18 s (3 steps) on 16 vCPUs (AMD EPYC), summing to 74 s.", "r²SCAN+rVV10 single point with band energies, 3 runs (7 atoms): from 14 s (36 k-points, bands at 37 k-points) to 16 s (4×4×4 k-mesh, bands at 44 k-points) on 4 vCPUs (AMD EPYC), summing to 45 s.", "Together these used 23 vCPU-minutes."]}}